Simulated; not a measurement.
{"formula": "Li2CdZnP2", "space_group": "R3m", "property": "Bader charges", "method": {"name": "r²SCAN, with Bader's analysis of the density", "program": "our DFT code", "known_error": "In our tests on over 100 crystals, our DFT code's and VASP's mean charges of an element differed by 0.01 e in the median, and by about 0.3 e at most, in perchlorates, where our DFT code's match a calculation with all the electrons."}, "notes": ["Sites are numbered by element in the order of the structure's list, and are given only where an element's atoms differ by 0.05 e or more.", "A Bader charge is not an oxidation state: in a salt it's usually smaller, and in an alloy it also counts how the atoms share the space.", "Our own script averages the atoms' charges, and gives any maximum of the density on a bond between two like atoms of a non-metal or metalloid to those atoms.", "The remaining notes are on the crystal's structure and ground state.", "The gap in r²SCAN is typically 20 to 30% too narrow, by our tests."], "structure": {"cell": {"a": 4.172, "c": 20.504}, "sites": [["Li", "3a", 0, 0, 0], ["Li", "3a", 0, 0, 0.4971], ["Cd", "3a", 0, 0, 0.2483], ["Zn", "3a", 0, 0, 0.7484], ["P", "3a", 0, 0, 0.3766], ["P", "3a", 0, 0, 0.8677]], "relaxed_in": "r²SCAN", "starting_structure": "a calculated one from the Materials Project"}, "values": {"mean_charges_e": {"Li": 0.87, "Cd": 0.48, "Zn": 0.59, "P": -1.41}, "charges_of_unlike_sites_e": {"P1": -1.44, "P2": -1.37}, "mean_basin_volumes_Å3": {"Li": 3.5, "Cd": 21.3, "Zn": 16.0, "P": 29.4}}, "ground_state": {"method": "r²SCAN", "program": "our DFT code", "energy_above_hull_meV_per_atom": 17, "magnetic_order": "none"}, "run_times": {"this_property": ["Our DFT code, r²SCAN single point with Bader charges (6 atoms, 392 k-points): 13 s on 4 vCPUs (Intel Xeon)."]}}